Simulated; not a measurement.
{"formula": "EuMoO4F", "space_group": "P2_1/c", "property": "electronic permittivity and Born charges", "method": {"name": "HSE06 perturbation theory, with the ions held, on the structure from r²SCAN, in its magnetic order", "program": "dft", "known_error": "In our tests of HSE06 on 15 magnetic insulators, beside four in which it gave no value or didn't finish, the electronic permittivity was typically 6% from the measured one, and no crystal's mean error was much over 10%, except in two compounds of Eu, whose values were 20 and 51% too high."}, "notes": ["The indices and the reflectance, at normal incidence, hold well below the gap and above the vibrations, and the polarisability is by Clausius and Mossotti's relation. A single permittivity is a mean over directions, and the single index and the reflectance follow from the mean electronic permittivity. The principal indices are listed lowest first, and the birefringence is their spread.", "Tensors have x along a and y in the plane of a and b, and a Born tensor is that of the atom at its site's listed position, with a row for each direction of the field. An element's sites are numbered in the structure's order.", "The structure's stability wasn't tested in HSE06.", "The remaining notes are on the crystal's structure and ground state.", "r²SCAN puts Eu's filled 4f levels too high, which narrows the gap of a compound of divalent Eu or closes it, and its volume can be 5% too small. It also binds trivalent Eu too weakly, by about 0.6 eV for each Eu atom beyond its usual error, in our test against measurement.", "Beside the open 4f shell of trivalent Ce, Eu or Yb, the gap in r²SCAN usually opens at the 4f levels, and was 4 to 8 times too narrow in our tests on five oxides.", "r²SCAN can choose the wrong magnetic order, or give one to a crystal that really has none."], "caution": "Some of these results are doubtful; see the notes after them.", "structure": {"cell": {"a": 5.287, "b": 12.452, "c": 6.737, "beta": 112.89}, "sites": [["Eu", "4e", 0.1373, 0.0541, 0.2982], ["Mo", "4e", 0.424, 0.1423, 0.8699], ["O", "4e", 0.2039, 0.0636, 0.9638], ["O", "4e", 0.2673, 0.6558, 0.411], ["O", "4e", 0.3047, 0.2275, 0.2896], ["O", "4e", 0.4969, 0.071, 0.6648], ["F", "4e", 0.0387, 0.5985, 0.9554]], "relaxed_in": "r²SCAN", "starting_structure": "a calculated one from the Materials Project"}, "values": {"electronic_permittivity": 3.42, "refractive_index": 1.85, "principal_refractive_indices": [1.822, 1.85, 1.872], "birefringence": 0.05, "reflectance_below_the_gap": 0.089, "electronic_polarisability_Å3_per_formula_unit": 10.9, "electronic_permittivity_tensor": [[3.33, 0, -0.02], [0, 3.51, 0], [-0.02, 0, 3.42]], "born_charges_e": [{"site": "Eu", "mean": 4.51, "tensor": [[4.45, 0.03, -0.2], [0.55, 4.5, 0], [-0.04, -0.05, 4.59]]}, {"site": "Mo", "mean": 4.57, "tensor": [[4.28, -0.01, 0.06], [-0.16, 4.87, -0.06], [-0.1, -0.16, 4.56]]}, {"site": "O1", "mean": -2.11, "tensor": [[-2.7, -1.17, 0.7], [-1.27, -1.93, 0.16], [0.75, 0.41, -1.72]]}, {"site": "O2", "mean": -1.66, "tensor": [[-1.91, -0.21, -1.42], [-0.12, -0.82, -0.03], [-1.38, -0.21, -2.24]]}, {"site": "O3", "mean": -1.92, "tensor": [[-0.94, -0.98, -0.11], [-0.95, -3.83, -0.65], [-0.17, -0.84, -0.99]]}, {"site": "O4", "mean": -2.04, "tensor": [[-1.83, 1.0, 0.72], [0.95, -1.72, -0.82], [0.65, -0.93, -2.58]]}, {"site": "F", "mean": -1.35, "tensor": [[-1.36, 0.22, 0.24], [0.27, -1.07, -0.08], [0.29, -0.05, -1.62]]}]}, "ground_state": {"method": "r²SCAN", "program": "dft", "energy_above_hull_meV_per_atom": 0, "magnetic_order": "ferromagnetic", "kind_of_order_is_decided_in_this_method": false}, "notes_on_the_results": {"notes": ["Where the gap without exact exchange is narrow or closed, as it is here, HSE06's electronic permittivity can be far off.", "The remaining notes are on the crystal's structure and ground state.", "Its Eu has a moment of about 6 μB, which marks it as trivalent, or nearly so. The real trivalent ion has no moment in its ground state, since its orbital moment, which is left out here, cancels its spin. r²SCAN also puts its one empty majority-spin 4f level at or just above the Fermi level, which closes any real gap or makes it far too narrow.", "The magnetic order is undecided, since the lowest states are too close to rank with confidence.", "The gap depends on the order: in r²SCAN and on the same k-points, another state, with opposed spins and no net moment, has a gap that is 0.09 eV wider."]}, "run_times": {"this_property": ["HSE06 single point (28 atoms, 24 k-points, spin-polarised): 3.0 min on 16 vCPUs (Intel Xeon).", "HSE06 DFPT permittivity and Born charges with their ground state (28 atoms, 24 k-points, further k-points of its own for the field's response, spin-polarised): 26 min on 32 vCPUs (Intel Xeon).", "Together these used 15 vCPU-hours."]}}